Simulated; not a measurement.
{"formula": "Sc4GeTe4", "space_group": "C2/m", "property": "electric field gradients and quadrupole couplings", "method": {"name": "r²SCAN+rVV10", "program": "dft", "known_error": "In our tests on 74 crystals, 83 quadrupole couplings of various elements lay typically 10% from the measured ones, and within 25% four times in five, though small ones can be far off."}, "notes": ["The gradients are for atoms at rest. Vzz is the tensor's principal value of largest size. A coupling is the size of eQVzz/h, for the isotope's tabulated quadrupole moment Q (Stone, IAEA, INDC(NDS)-0833, 2021). A site's number counts its element's sites in the structure's order.", "Spin–orbit coupling is left out, which can move the gradients at and beside Te. In our tests it moved some heavy elements' by next to nothing, and Bi's in Bi₂Se₃ by over half."], "caution": "Some of these results are doubtful; see the notes after them.", "values": {"sites": {"Sc1": {"Vzz_1e21_V_per_m2": -0.6, "asymmetry": 0.6, "Vzz_axis": "along its bonds to Ge and Te", "isotope": "45Sc", "quadrupole_coupling_size_MHz": 3.17, "highest_NQR_line_MHz": 0.653}, "Sc2": {"Vzz_1e21_V_per_m2": -0.21, "asymmetry": 0.94, "Vzz_axis": "at 75° to its shortest bond (to Ge)", "isotope": "45Sc", "quadrupole_coupling_size_MHz": 1.1, "highest_NQR_line_MHz": 0.214}, "Ge": {"Vzz_1e21_V_per_m2": -0.35, "asymmetry": 0.76, "isotope": "73Ge", "quadrupole_coupling_size_MHz": 1.64, "highest_NQR_line_MHz": 0.26}, "Te1": {"Vzz_1e21_V_per_m2": -6.81, "asymmetry": 0.08}, "Te2": {"Vzz_1e21_V_per_m2": 4.46, "asymmetry": 0.14}}}, "structure": {"cell": {"a": 13.596, "b": 4.059, "c": 10.013, "beta": 120.19}, "sites": [["Sc", "4i", 0.1911, 0, 0.2891], ["Sc", "4i", 0.4105, 0, 0.0923], ["Ge", "2a", 0, 0, 0], ["Te", "4i", 0.1949, 0, 0.799], ["Te", "4i", 0.3987, 0, 0.5968]], "relaxed_in": "r²SCAN+rVV10", "starting_structure": "a calculated one from the Alexandria database"}, "ground_state": {"method": "r²SCAN+rVV10", "program": "dft", "energy_above_hull_meV_per_atom": 3, "magnetic_order": "none"}, "notes_on_the_results": {"notes": ["At Ge, Te1 and Te2, a coarser mesh of k-points may change the gradient by up to a quarter, or by 0.04 × 10²¹ V/m² where it is small.", "Where the asymmetry is near 1, Vzz's sign and axis say little.", "The remaining notes are on the crystal's structure and ground state.", "Spin–orbit coupling takes the ground state's density of states at the Fermi level from 0.09 to 0.12 per eV per atom."]}, "run_times": {"this_property": ["r²SCAN+rVV10 single point with electric field gradients, 2 runs (9 atoms): 26 s (800 k-points) and 33 s (1,701 k-points) on 16 vCPUs (AMD EPYC)."]}}